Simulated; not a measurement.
{"formula": "Cu3ScS3", "space_group": "R-3", "property": "large polarons", "method": {"name": "r²SCAN, by Fröhlich's model and Feynman's solution of it, from the band masses, the Born charges and the vibrations at Γ", "program": "dft", "known_error": "In our tests on six simple semiconductors and halides, the electrons' coupling lay within 20% of the value that follows from measurements in five (listed by Devreese, arXiv:cond-mat/0004497) and was half of it in CuCl (whose measured phonon we took from memory), and holes, edges of d or f bands and compounds of Pb, Bi or Po weren't tested."}, "notes": ["Masses are in electron masses, at the polar phonons' energy from each band edge, and α is the Fröhlich coupling. The model leaves out short-range forces, which can trap a carrier whatever its α.", "Here k is in the reciprocal vectors of the cell that is given.", "The remaining notes are on the crystal's structure and ground state.", "r²SCAN puts Cu's and Ag's filled d levels too high, so such a compound's gap is typically 0.6 to 1.1 eV too narrow, and can close."], "caution": "Some of these results are doubtful; see the notes after them.", "values": {"electron_frohlich_coupling": 0.949, "electron_polaron_binding_meV": 35, "electron_polaron_mass_m_e": 1.2, "hole_frohlich_coupling": 0.665, "hole_polaron_binding_meV": 25, "hole_polaron_mass_m_e": 0.68, "mean_longitudinal_polar_phonon_meV": 37}, "structure": {"cell": {"a": 6.534, "c": 18.449}, "sites": [["Cu", "18f", 0.0001, 0.335, 0.1239], ["Sc", "6c", 0, 0, 0.3337], ["S", "18f", 0.0014, 0.3388, 0.9204]], "relaxed_in": "r²SCAN", "starting_structure": "a calculated one from the Materials Project"}, "ground_state": {"method": "r²SCAN", "program": "dft", "energy_above_hull_meV_per_atom": 10, "magnetic_order": "none"}, "notes_on_the_results": {"notes": ["ε∞ is 10.50 and ε₀ is 19.7, and 1/ε∞ − 1/ε₀, as a mean over directions, is 0.0446. The longitudinal polar modes that screen most lie between 32 and 42 meV.", "Electrons, at the zone-boundary point k = (0.5, 0, 0.5): the conductivity mass is 1.0, and α uses ⟨√m⟩² = 1.2. Summed over the polar modes, α is 0.95, and with a mean phonon of 37 meV the length √(ħ/2mω) is 9.3 Å. The polaron is bound by 35.3 meV, and its mass is 1.2. With the band's anisotropy, the coupling is taken to add to the polaron's mass as α = 1.20 would in a round band. By direction and band, the masses run from about 0.56 to 5.1 or more, so one mass stands for them only roughly.", "Holes, at Γ: the conductivity mass is 0.60, and α uses ⟨√m⟩² = 0.61, over 2 bands. Summed over the polar modes, α is 0.67, and with a mean phonon of 37 meV the length √(ħ/2mω) is 13.0 Å. The polaron is bound by 24.8 meV, and its mass is 0.68. With the band's anisotropy, the coupling is taken to add to the polaron's mass as α = 0.74 would in a round band. By direction and band, the masses run from about 0.22 to 1.5 or more, so one mass stands for them only roughly.", "With so narrow a calculated gap, ε∞ and a light band's mass can be far off, and the polarons' values with them."]}, "run_times": {"this_property": ["r²SCAN DFPT Γ-point phonons, permittivity and Born charges with their ground state (14 atoms, 100 k-points, further k-points of its own for the field's response): 5.7 min on 4 vCPUs (Intel Xeon 6975P-C).", "r²SCAN single point with band energies, 2 runs (14 atoms, 50 k-points): 14 s (bands at 77 k-points) and 15 s (bands at 189 k-points) on 16 vCPUs (AMD EPYC).", "Together these used 31 vCPU-minutes."]}}